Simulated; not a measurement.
{"formula": "VSe2", "space_group": "Cmce", "property": "altermagnetism and spin splitting", "method": {"name": "r²SCAN+rVV10", "program": "dft", "known_error": "Its classing of a given order agreed with a second analysis for all 137 antiferromagnets in our tests, so it is as sure as the calculated order and structure."}, "notes": ["These values belong to the calculated collinear order, which may well not be the real one, and another order would have others.", "The remaining notes are on the crystal's structure and ground state.", "Without a U, the gap in r²SCAN+rVV10 of a compound with moments on an open d shell can be several times too narrow.", "r²SCAN+rVV10 can choose the wrong magnetic order, or give one to a crystal that really has none."], "caution": "The crystal's structure or ground state is in some doubt; see the notes after the results.", "values": {"is_altermagnet": false, "largest_spin_moment_within_a_sphere_μB": 1.05, "best_other_order_less_best_altermagnet_meV_per_magnetic_atom": -1.0}, "structure": {"cell": {"a": 3.341, "b": 5.77, "c": 25.736}, "sites": [["V", "8f", 0, -0.0004, 0.124], ["Se", "8f", 0, 0.1668, 0.5626], ["Se", "8f", 0, 0.1668, 0.6855]], "relaxed_in": "r²SCAN+rVV10", "starting_structure": "a calculated one from the Alexandria database"}, "ground_state": {"method": "r²SCAN+rVV10", "program": "dft", "energy_above_hull_meV_per_atom": 8, "magnetic_order": "antiferromagnetic", "kind_of_order_is_decided_in_this_method": false}, "notes_on_the_results": {"notes": ["In the calculated order, spins are parallel out to 5.78 Å, and opposed in all of the V–V pairs at 6.38 Å and in none at 6.67 Å. The real crystal's pattern can be another.", "It isn't an altermagnet, since an inversion takes one spin's atoms to the other's, which makes the two spins' bands the same at every k-point. Of the orders that were searched, the best altermagnet lies 1 meV per V higher. That compares the best order of each sort on the structure and k-points of the search's rougher runs, and so leaves out what each gains by relaxing. The two oppose about the same shares of the near pairs of spins, so a list of orders by those shares may show them as one.", "The remaining notes are on the crystal's structure and ground state.", "The magnetic order is undecided, since the lowest states are too close to rank with confidence.", "The gap depends on the order: in r²SCAN+rVV10 and on the same k-points, another state, with a net moment of 0.5 μB per formula unit, has a gap that is 0.09 eV narrower."]}}